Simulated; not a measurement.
{"formula": "Zr2As", "space_group": "P-62m", "property": "Bader charges", "method": {"name": "r²SCAN, with Bader's analysis of the density", "program": "our DFT code", "known_error": "In our tests on over 100 crystals, our DFT code's and VASP's mean charges of an element differed by 0.01 e in the median, and by about 0.3 e at most, in perchlorates, where our DFT code's match a calculation with all the electrons."}, "notes": ["Sites are numbered by element in the order of the structure's list, and are given only where an element's atoms differ by 0.05 e or more.", "A Bader charge is not an oxidation state: in a salt it's usually smaller, and in an alloy it also counts how the atoms share the space.", "Our own script averages the atoms' charges, and gives any maximum of the density on a bond between two like atoms of a non-metal or metalloid to those atoms.", "Electrons between the atoms, as in an electride, count as an atom's unless the density has a maximum there."], "caution": "The crystal's structure or ground state is in some doubt; see the notes after the results.", "values": {"mean_charges_e": {"Zr": 0.95, "As": -1.9}, "charges_of_unlike_sites_e": {"As1": -1.95, "As2": -1.87}, "mean_basin_volumes_Å3": {"Zr": 17.5, "As": 24.6}}, "structure": {"cell": {"a": 7.338, "c": 3.839}, "sites": [["Zr", "3f", 0.4091, 0, 0], ["Zr", "3g", 0.7449, 0, 0.5], ["As", "1a", 0, 0, 0], ["As", "2d", "1/3", "2/3", 0.5]], "relaxed_in": "r²SCAN", "starting_structure": "a calculated one from the Alexandria database"}, "ground_state": {"method": "r²SCAN", "program": "our DFT code", "energy_above_hull_meV_per_atom": 46, "magnetic_order": "none"}, "notes_on_the_results": {"notes": ["The remaining notes are on the crystal's structure and ground state.", "Another structure of this formula, one built by analogy with a form of Hf₂As, in space group Pnnm, lies 44 meV per atom below the crystal."]}, "run_times": {"this_property": ["Our DFT code, r²SCAN single point with Bader charges (9 atoms, 637 k-points): 64 s on 4 vCPUs (Intel Xeon)."]}}